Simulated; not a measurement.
{"formula": "Cs2SrCaCl6", "space_group": "Fm-3m", "property": "refractive index and optical absorption", "method": {"name": "r²SCAN+rVV10 by independent particles, moved to HSE06's gap, without excitons, local fields, phonons or spin–orbit coupling", "program": "dft", "known_error": "In our tests on 54 crystals with direct gaps over 1.2 eV, it missed the refractive index measured below the gap by 3% on average, while Abbe numbers were about a quarter too high, and absorption near the edge was often only half the measured."}, "notes": ["The onsets rest on HSE06's gap, which is too narrow in such halides, and leave out excitons, which lower a real edge and so take back part of that error. In our tests on five, that gap lay from 1.5 eV under the measured edge of absorption to 0.3 above it.", "The remaining notes are on the crystal's structure and ground state.", "The gap of a halide in r²SCAN+rVV10 is typically 25 to 35% too narrow, by our tests."], "structure": {"cell": {"a": 10.984}, "sites": [["Cs", "8c", 0.25, 0.25, 0.25], ["Sr", "4a", 0, 0, 0], ["Ca", "4b", 0.5, 0.5, 0.5], ["Cl", "24e", 0.256, 0, 0]], "relaxed_in": "r²SCAN+rVV10", "starting_structure": "a calculated one from the Alexandria database"}, "values": {"refractive_index_at_long_wavelengths": 1.64, "electronic_permittivity": 2.67, "refractive_index_at_589_nm": 1.65, "abbe_number": 47, "onset_of_direct_absorption_at_1_per_μm_eV": 6.84, "onset_above_band_gap_eV": 0.22, "onset_of_direct_absorption_at_10_per_μm_eV": 7.36, "direct_absorption_at_589_nm_per_μm": 0, "efficiency_of_an_ideal_solar_cell_0.5_μm_thick_by_direct_absorption_percent": 0.0}, "ground_state": {"method": "r²SCAN+rVV10", "program": "dft", "energy_above_hull_meV_per_atom": 17, "magnetic_order": "none"}, "notes_on_the_results": {"notes": ["Every transition is moved up by 0.69 eV, which makes the least direct gap 6.61 eV, as in HSE06. That is also its band gap.", "The transition across r²SCAN+rVV10's least direct gap, at Γ, is forbidden or nearly so: its Kane energy 2|p|²/m is under 0.01 eV. The first transition at that point whose mean Kane energy is 1 eV or more lies 0.21 eV higher.", "Up to 14 eV, the mean ε₂, smoothed by 0.1 eV, has peaks of 5.1 at 8.3 eV, 3.4 at 9.4 eV, 4.0 at 10.4 eV and 2.4 at 11.4 eV."]}, "run_times": {"this_property": ["HSE06 single point with band energies (10 atoms, 16 k-points, bands at 2 k-points): 17 s on 16 vCPUs (Intel Xeon).", "r²SCAN+rVV10 single point with independent-particle optics (10 atoms, 4×4×4 k-mesh, 113 bands, k·p interpolation between the k-points): 41 s on 4 vCPUs (Intel Xeon).", "r²SCAN+rVV10 single point with independent-particle optics (10 atoms, 4×4×4 k-mesh, 1 k-point for the optics, 46 empty bands): 21 s on 4 vCPUs (Intel Xeon).", "Together these used 8.7 vCPU-minutes."]}}